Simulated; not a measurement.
{"formula": "La4BiSbAs2", "space_group": "P2/m", "property": "band gap", "method": {"name": "HSE06, without phonons or spin–orbit coupling, but for the values that name the coupling", "program": "dft", "known_error": "In our tests HSE06 closed several narrow gaps, of up to 0.3 eV, and an optical one of 0.75 eV. A zero can also be false where the real crystal has a lower symmetry."}, "values": {"band_gap_eV": 0.0, "band_gap_with_spin_orbit_eV": 0.0}, "structure": {"cell": {"a": 7.785, "b": 4.493, "c": 7.842, "beta": 109.33}, "sites": [["La", "2m", 0.2464, 0, 0.7341], ["La", "2n", 0.2575, 0.5, 0.2674], ["Bi", "1a", 0, 0, 0], ["Sb", "1e", 0.5, 0.5, 0], ["As", "1f", 0, 0.5, 0.5], ["As", "1g", 0.5, 0, 0.5]], "relaxed_in": "r²SCAN+rVV10", "starting_structure": "a calculated one from the Alexandria database"}, "ground_state": {"method": "r²SCAN+rVV10", "program": "dft", "energy_above_hull_meV_per_atom": 20, "band_gap_eV": 0.0, "band_gap_with_spin_orbit_eV": 0.0, "magnetic_order": "none"}, "notes_on_the_results": {"notes": ["The valence and conduction bands overlap, by at least 0.39 eV.", "When HSE06 is made self-consistent with spin–orbit coupling, any gap is still under 0.05 eV.", "The remaining notes are on the crystal's structure and ground state.", "Spin–orbit coupling takes the ground state's density of states at the Fermi level from 0.06 to 0.09 per eV per atom."]}, "run_times": {"this_property": ["HSE06 single point with band energies (8 atoms, 54 k-points, bands at 4 k-points): 29 s on 16 vCPUs (AMD EPYC).", "HSE06+SOC single point (8 atoms, 54 k-points): 2.4 min on 16 vCPUs (AMD EPYC).", "Together these used 47 vCPU-minutes."]}}